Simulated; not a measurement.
{"formula": "BaY4S6", "space_group": "Cmcm", "property": "surface energy and work function", "of": {"face": "(0 0 1)", "terminations": ["BaS, with S at 1.92 Å beneath it as cut", "S, with Y at 0.59 Å beneath it as cut"]}, "method": {"name": "r²SCAN on a slab", "program": "dft", "known_error": "In our r²SCAN tests, work functions were 0.2 eV too low on average and up to 0.7 (37 faces of 16 crystals), and five elements' mean surface energies within 21% of measurement; compounds' are untested."}, "notes": ["The surface stress is rough: in our test on one face of a metal, it went from 0.8 to 1.9 N/m with the mesh and the thickness.", "The cut breaks 11.6 Ba–S (3.17 to 3.67 Å) and 3.9 Y–S (2.65 Å) bonds per nm², for the two new faces together.", "The slab's two sides differ, so its energy and stress are their means, and any pair of numbers is in the order of the terminations.", "The slab is bare and stoichiometric. A learned potential (PET-OMat) chose its cut and starting positions, from which r²SCAN relaxed it, with its middle held. A reconstruction may have been missed, and no other thickness was tried."], "values": {"mean_surface_energy_J_per_m2": 0.67, "work_function_eV": [2.27, 3.64], "mean_tensile_surface_stress_averaged_over_directions_N_per_m": 0.1, "outer_atoms_move_out_from_slab_middle_A": [{"Ba": -0.24, "S": -0.01}, {"S": 0.04}]}, "structure": {"cell": {"a": 3.987, "b": 13.022, "c": 20.404}, "sites": [["Ba", "4c", 0, 0.159, 0.25], ["Y", "8f", 0, 0.0952, 0.627], ["Y", "8f", 0, 0.3627, 0.5398], ["S", "4a", 0, 0, 0], ["S", "4c", 0, 0.8385, 0.25], ["S", "8f", 0, 0.2696, 0.0848], ["S", "8f", 0, 0.4602, 0.656]], "relaxed_in": "r²SCAN", "starting_structure": "a calculated one from the Alexandria database", "slab": {"atoms": 22, "thickness_A": 20.4, "surface_cell": {"a": 3.99, "b": 6.81, "gamma": 73.0}}}, "ground_state": {"method": "r²SCAN", "program": "dft", "energy_above_hull_meV_per_atom": 25, "magnetic_order": "none"}, "notes_on_the_results": {"notes": ["Another cut of this face gives 0.69 J/m²."]}, "run_times": {"this_property": ["The learned potential PET-OMat, first guess at the structure, which DFT may not use (22 atoms): 12 s on 4 vCPUs (AMD EPYC).", "The learned potential PET-OMat, screening and relaxations of candidate slabs, 4 runs: from 13 s (at most 112 atoms) to 5.5 min (at most 112 atoms, 14 faces) on 16 vCPUs (AMD EPYC), summing to 7.7 min.", "r²SCAN relaxation in a fixed cell, 4 runs (cell with vacuum): from 68 s (22 atoms, 60 k-points, 4 steps) to 5.0 min (132 atoms, 6 k-points, 6 steps) on 16 vCPUs, summing to 9.8 min.", "r²SCAN single point, 8 runs: from 58 s (22 atoms, 112 k-points, cell with vacuum) to 2.7 min (22 atoms, 495 k-points) on 16 vCPUs (Intel Xeon), summing to 15 min.", "Together these used 8.8 vCPU-hours.", "These runs were for 4 cuts of its faces together."]}}